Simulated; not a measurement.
{"formula": "CuNb2O6", "space_group": "C2/m", "property": "band gap and magnetic moments under pressure", "method": {"name": "r²SCAN, from cells of slightly less and more volume with the shape and atoms relaxed, at 0 K", "program": "dft", "known_error": "In our tests of r²SCAN on nine mostly stiff crystals without moments, the gap's dE/d ln V was on average 1.0 eV from the measured one and its dE/dP 7 meV per GPa, though a soft crystal's error per GPa can be many times that, and those tests say nothing of a magnet's slopes."}, "notes": ["The remaining notes are on the crystal's structure and ground state.", "r²SCAN can choose the wrong magnetic order, or give one to a crystal that really has none."], "caution": "Some of these results are doubtful; see the notes after them.", "values": {"gap_slope_with_pressure_meV_per_GPa": -9.0, "gap_slope_with_log_volume_eV": 1.04, "least_direct_gap_slope_with_log_volume_eV": 0.29, "log_moment_slope_with_log_volume": 0.1, "hydrostatic_bulk_modulus_GPa": 115}, "structure": {"cell": {"a": 9.784, "b": 3.781, "c": 6.401, "beta": 113.32}, "sites": [["Cu", "2a", 0, 0, 0], ["Nb", "4i", 0.1846, 0, 0.6535], ["O", "4i", 0.0129, 0, 0.7147], ["O", "4i", 0.3044, 0, 0.4291], ["O", "4i", 0.3456, 0, 0.9144]], "relaxed_in": "r²SCAN", "starting_structure": "a calculated one from the Open Quantum Materials Database"}, "ground_state": {"method": "r²SCAN", "program": "dft", "energy_above_hull_meV_per_atom": 53, "band_gap_eV": 1.15, "magnetic_order": "antiferromagnetic"}, "notes_on_the_results": {"notes": ["With 2% less and more volume (steps of 0.02 in ln V), and the shape and atoms relaxed, in the same magnetic order, the pressure changes by +2.41 and −2.19 GPa, which is a bulk modulus of 115 GPa. Each 1% of volume changes a by 0.27%, b by 0.25% and c by 0.39%, and the angles too.", "The r²SCAN gap changes by −22 meV when squeezed and by +19 meV when stretched, so dE/d ln V is 1.04 eV and dE/dP is −9.0 meV per GPa.", "The least direct gap changes by −6 meV when squeezed and by +6 meV when stretched, so its dE/d ln V is 0.29 eV and its dE/dP is −2.6 meV per GPa.", "The integral of the spin density's size, which is 0.11 μB per atom, changes by −0.21% when squeezed and by +0.21% when stretched, so d ln m/d ln V is 0.10.", "Its elastic constants didn't settle whether the structure is mechanically stable, and these results are for it with its symmetry kept.", "A slope of under 1 eV in the volume is within the method's error, so even its sign is unsure.", "The remaining notes are on the crystal's structure and ground state.", "Another structure of this formula, a measured one (COD 1006090) in space group P2_1/c, lies 50 meV per atom below the crystal.", "Without a U, the gap in r²SCAN of a compound with moments on an open d shell can be several times too narrow."]}, "run_times": {"this_property": ["r²SCAN relaxation in a fixed cell, 9 runs (18 atoms, 200 k-points, spin-polarised): from 18 s (4 steps) to 37 s (6 steps) on 16 vCPUs (AMD EPYC), summing to 3.9 min.", "r²SCAN single point with band energies, 3 runs (18 atoms, 200 k-points, bands at 52 k-points, spin-polarised): 16 to 20 s each on 16 vCPUs (AMD EPYC), summing to 54 s.", "Together these used 77 vCPU-minutes."]}}